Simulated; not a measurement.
{"formula": "SnO2", "space_group": "P4_2/mnm", "property": "the elastic constants, and the bulk, shear and Young's moduli, in HSE06+D3", "method": {"name": "small strains in HSE06, starting from the crystal as relaxed in HSE06+D3", "program": "dft", "run_in": "HSE06+D3", "as_run": ["The DFT code strained the relaxed crystal in HSE06+D3. Its stresses are corrected for a coarse k-mesh by runs of r²SCAN+rVV10."], "in_general": "The crystal is relaxed in HSE06, with D3 dispersion if its ground state is in HSE06+D3 or has layers, chains or molecules, and strained slightly along each independent direction, in its magnetic order. Each cell's atoms are relaxed on a coarse k-mesh, and r²SCAN's change of stress on a fine one corrects for that, except in magnetic, correlated or nearly gapless insulators. The moduli are Hill's means at 0 K. The DFT code relaxes the crystal and each strained cell's atoms, and gives the stresses. Our own scripts combine them and fit the constants."}, "notes": ["The DFT code strained the relaxed crystal in HSE06+D3. Its stresses are corrected for a coarse k-mesh by runs of r²SCAN+rVV10."], "structure": {"cell": {"a": 4.722, "c": 3.179}, "sites": [["Sn", "2a", 0, 0, 0], ["O", "4f", 0.3058, 0.3058, 0]], "relaxed_in": "HSE06+D3", "starting_structure": "a measured one from the Crystallography Open Database"}, "values": {"bulk_modulus_in_HSE06+D3_in_GPa": 222, "shear_modulus_in_HSE06+D3_in_GPa": 103, "Young's_modulus_in_HSE06+D3_in_GPa": 267}, "notes_on_the_results": {"notes": ["Elastic constants in GPa (atoms relaxed under strains of about 1%, x along a and y in the plane of a and b): C₁₁ = 270, C₁₂ = 190, C₁₃ = 163, C₃₃ = 467, C₄₄ = 104, C₆₆ = 218.", "A polycrystal, by Hill's mean: bulk modulus 222 GPa, shear modulus 103 GPa, Young's modulus 267 GPa, Poisson's ratio 0.30.", "Held at the hybrid's lattice and not its own, and with its atoms relaxed, r²SCAN+rVV10 gives a bulk modulus of 230 GPa and a shear modulus of 98.0 GPa."]}, "run_times": {"this_calculation": ["r²SCAN+rVV10 relaxation in a fixed cell for the elastic constants, 3 runs (6 atoms, 250 k-points): from 12 s (3 steps) to 18 s (4 steps) on 4 vCPUs (Intel Xeon), summing to 43 s.", "r²SCAN+rVV10 relaxation in a fixed cell for the elastic constants, 2 runs (6 atoms, 250 k-points): 10 s (4 steps) and 10 s (5 steps) on 16 vCPUs (Intel Xeon).", "HSE06+D3 relaxation in a fixed cell for the elastic constants, 4 runs (6 atoms, 64 k-points): from 18 s (4 steps) to 66 s (2 steps) on 16 vCPUs (Intel Xeon), summing to 2.3 min.", "r²SCAN+rVV10 single point for the elastic constants, 8 runs (6 atoms): from 3 s (64 k-points) to 35 s (250 k-points) on 4 vCPUs (Intel Xeon), summing to 2.0 min.", "Together these used 53 vCPU-minutes."]}}